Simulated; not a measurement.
{"material": "amorphous Si₇₇Y₂₃ oxynitride with 47% N", "nominal_atomic_percent": {"N": 28.4, "O": 32.02, "Si": 30.48, "Y": 9.1}, "how_its_cells_were_made": "The learned potential PET-MAD-S 1.6 cooled 6 melts of about 98 atoms (starting temperature 3800 to 4400 K) at 83 to 96 K/ps, with its pressure corrected to DFT's, to 45% of their starting temperature, and then to 300 K in a few ps. VASP, in r²SCAN+rVV10 without spin, then relaxed each glass's atoms and volume at 0 K. Springs kept the hot anions from pairing. So fast a quench leaves more disorder than a real glass has, and the composition may really crystallise or unmix.", "cell": "Number 5 of 6. One cell's values scatter about the glass's.", "atoms_in_the_cell": {"N": 29, "O": 32, "Si": 31, "Y": 9}, "structure": {"method": "A learned potential's quench, last relaxed in r²SCAN+rVV10 by our DFT code.", "cubic_cell_side_angstrom": 11.028, "positions_angstrom": {"N": [[8.87, 5.57, 1.34], [1.15, 5.36, 9.02], [3.25, 10.31, 3.8], [3.14, 0.84, 6.41], [3.07, 3.63, 1.52], [7.8, 8.28, 1.43], [8.64, 9.79, 10.28], [5.85, 8.44, 3.5], [0.93, 5.25, 1.55], [10.17, 5.38, 3.72], [1.33, 6.04, 6.11], [9.77, 10.05, 7.86], [3.02, 0.78, 1.54], [6.69, 10.96, 1.01], [2.38, 4.82, 4.06], [5.51, 1.92, 2.12], [4.57, 4.35, 9.83], [4.61, 1.45, 10.56], [7.52, 6.26, 3.69], [8.85, 3.78, 8.9], [0.76, 3.16, 10.44], [0.4, 2.98, 7.59], [6.37, 6.37, 8.5], [7.73, 3.78, 3.59], [0.97, 7.34, 3.67], [4.87, 9.67, 5.72], [10.62, 7.67, 1.47], [4.72, 6.8, 10.82], [2.42, 11.0, 9.73]], "O": [[3.14, 8.37, 9.32], [10.2, 5.18, 7.02], [6.9, 2.57, 10.69], [8.07, 7.09, 6.71], [5.09, 2.24, 8.07], [0.74, 8.91, 10.28], [2.43, 7.6, 0.68], [9.14, 6.97, 10.21], [3.55, 2.41, 3.75], [7.17, 10.79, 4.67], [5.58, 7.07, 5.96], [10.71, 0.68, 9.76], [1.35, 9.66, 1.79], [6.81, 4.85, 6.0], [5.79, 1.19, 5.96], [10.89, 8.98, 5.65], [9.35, 2.5, 0.08], [9.33, 2.95, 6.1], [1.4, 9.61, 7.75], [8.31, 1.13, 8.98], [3.44, 7.45, 4.73], [0.1, 1.18, 1.29], [9.61, 1.3, 3.54], [8.81, 8.46, 3.84], [10.78, 7.52, 7.78], [4.12, 9.68, 0.34], [4.03, 3.4, 6.01], [2.73, 2.77, 8.78], [6.99, 9.92, 7.37], [5.09, 4.71, 3.99], [0.93, 0.36, 3.51], [0.73, 2.96, 3.18]], "Si": [[9.77, 3.59, 7.53], [0.98, 8.41, 0.78], [7.39, 7.88, 3.16], [10.92, 9.09, 7.25], [3.5, 0.22, 10.98], [2.23, 10.82, 2.62], [3.79, 8.16, 10.82], [9.33, 10.9, 9.22], [3.55, 10.63, 5.38], [4.46, 1.94, 6.62], [6.67, 4.9, 4.34], [9.02, 7.18, 0.78], [4.94, 8.09, 4.9], [1.8, 4.13, 2.48], [1.28, 3.64, 8.92], [6.34, 10.54, 6.08], [6.05, 1.5, 0.58], [0.55, 6.07, 7.58], [3.88, 2.27, 2.11], [3.8, 3.87, 4.46], [11.01, 1.54, 2.85], [0.12, 6.32, 2.59], [2.1, 6.54, 4.68], [4.33, 2.74, 9.41], [1.95, 9.46, 9.31], [8.64, 5.09, 2.95], [6.66, 6.25, 6.85], [5.34, 5.8, 9.64], [10.85, 1.87, 10.88], [8.26, 2.51, 9.83], [7.68, 9.75, 0.56]], "Y": [[10.78, 9.29, 3.52], [7.97, 1.94, 4.75], [0.38, 4.03, 5.27], [1.45, 0.95, 7.96], [8.08, 8.26, 8.58], [5.55, 10.67, 3.02], [9.68, 6.95, 5.34], [2.79, 5.3, 0.03], [10.12, 4.85, 10.63]]}}, "density": {"method": "The volume that VASP's r²SCAN+rVV10 gave after the learned potential's quench.", "known_error": "It was 4% from the measured density (root mean square) in 45 oxide glasses and dense films.", "g_per_cm3": 3.21}, "thermal_conductivity": {"method": "Calculated by the harmonic theory of Allen and Feldman, in r²SCAN+rVV10 without spin, by our plane-wave PAW DFT code. That relaxed the cell's atoms again at its volume, to 0.003 eV/Å, and found its force constants by perturbation theory, at 500 eV and Γ. They were interpolated to 4×4×4 wavevectors, with the long-ranged forces of the Born charges. A mode's diffusivity sums its couplings to the others by the heat flux, and we gave that sum's delta function a Gaussian's standard deviation of 1.5 meV, which is four spacings of the lower half of the modes. The modes have Bose–Einstein statistics, and the structure is frozen at every temperature. Anharmonicity, the long free paths of sound waves, any electrons' heat and a film's interfaces are left out.", "known_error": "It usually reads low, and it failed its check on films. For about 55 bulk oxide glasses at room temperature, it gave a median 0.8 of the measured value, and 0.65 to 1.1 for eight in ten. About a quarter of those were measured as diffusivities, which we multiplied by our own heat capacities. For 19 oxide and nitride films the median was 0.8 too, but that range was 0.5 to 1.6, and it predicted the changes between one laboratory's films no better than assuming none. In–Zn and In–Ga–Zn oxides read 0.45 to 0.75, and no oxide of Hf or Zr could be checked. Other temperatures are nearly unchecked, and the cold values can be much lower still, as Si₃N₄'s was at 100 K.", "at_300_k_w_per_m_k": 0.836, "along_x_y_and_z_at_300_k_w_per_m_k": [0.794, 0.907, 0.805], "by_temperature_w_per_m_k": {"100 K": 0.384, "150 K": 0.555, "200 K": 0.678, "250 K": 0.768, "300 K": 0.836, "400 K": 0.928, "500 K": 0.985, "600 K": 1.02}}, "dielectric_response": {"method": "Perturbation theory in r²SCAN+rVV10 by our DFT code, on a shifted 2×2×2 mesh, with the ions' part from the harmonic modes at Γ. One soft mode can dominate that part in a cell.", "known_error": "These weren't themselves checked against measurements. In 356 oxide cells both constants were a median 2% above those of a method in VASP, whose static constant erred by about 25% against measured oxides. That one was 1.6 to 1.8 times too high for five of nine films with much La or Zr, and only 0.4 to 0.6 of the four highest measured constants, those of Nb₂O₅, SrTa₂O₆, LaLuO₃ and a bismuth borate.", "electronic_dielectric_constant": 3.37, "static_dielectric_constant": 8.12, "mean_born_charges_e": {"N": -2.31, "O": -1.97, "Si": 3.15, "Y": 3.57}}, "run_times": ["r²SCAN+rVV10 relaxation, perturbation theory with a field and Allen–Feldman sums in our DFT code (101 atoms): 374 s on 16 vCPUs (AMD EPYC)."]}